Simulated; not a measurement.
{"material": "amorphous In₇₃Si₂₇ oxide", "nominal_atomic_percent": {"In": 27.7, "O": 62.05, "Si": 10.25}, "how_its_cells_were_made": "The learned potential PET-MAD-S 1.6 cooled 6 melts of about 101 atoms (starting temperature 3400 to 4100 K) at 76 to 91 K/ps, with its pressure corrected to DFT's, to 45% of their starting temperature, and then to 300 K in a few ps. VASP, in r²SCAN+rVV10 without spin, then relaxed each glass's atoms and volume at 0 K. Springs kept the hot anions from pairing. So fast a quench leaves more disorder than a real glass has, and the composition may really crystallise or unmix.", "cell": "Number 1 of 6. One cell's values scatter about the glass's.", "atoms_in_the_cell": {"In": 28, "O": 62, "Si": 10}, "structure": {"method": "A learned potential's quench, last relaxed in r²SCAN+rVV10 by our DFT code.", "cubic_cell_side_angstrom": 10.882, "positions_angstrom": {"In": [[5.8, 6.34, 0.32], [8.28, 5.13, 3.35], [0.97, 3.43, 10.41], [9.3, 1.55, 2.04], [3.6, 7.98, 2.92], [8.53, 3.84, 0.01], [3.19, 0.1, 5.42], [8.41, 9.24, 5.53], [5.29, 8.82, 6.59], [2.83, 5.33, 1.34], [8.85, 2.13, 4.97], [6.1, 1.18, 7.35], [9.17, 9.49, 1.04], [10.39, 6.35, 6.11], [5.87, 3.85, 2.52], [0.47, 0.22, 6.71], [10.43, 8.78, 8.63], [9.25, 0.78, 9.4], [9.24, 3.42, 7.69], [10.67, 7.45, 3.12], [1.41, 10.83, 10.76], [3.14, 7.63, 9.72], [4.32, 4.74, 7.93], [6.1, 0.14, 3.85], [3.26, 1.9, 2.32], [0.35, 3.97, 2.86], [6.92, 8.88, 9.12], [1.37, 3.51, 6.46]], "O": [[3.68, 8.44, 5.11], [0.97, 7.76, 9.8], [9.98, 8.02, 5.01], [2.33, 1.69, 9.93], [5.25, 8.36, 10.45], [6.41, 4.92, 4.36], [7.39, 5.0, 1.3], [10.14, 0.42, 0.45], [10.6, 8.02, 1.02], [2.4, 1.46, 7.08], [3.19, 9.8, 10.46], [6.2, 2.54, 5.72], [10.19, 10.18, 2.9], [2.0, 3.32, 1.49], [1.72, 3.78, 4.43], [4.08, 3.49, 3.59], [7.9, 3.01, 3.09], [2.36, 3.67, 8.41], [9.42, 7.01, 8.04], [4.39, 5.96, 9.54], [1.25, 0.21, 4.6], [3.06, 5.91, 3.51], [1.48, 5.45, 10.47], [8.32, 4.03, 5.85], [7.19, 8.28, 6.98], [10.81, 4.74, 7.24], [5.66, 7.1, 2.43], [5.71, 10.88, 10.86], [7.89, 0.33, 4.99], [9.72, 9.91, 7.03], [7.36, 0.48, 2.09], [1.69, 0.33, 1.96], [5.3, 2.03, 1.53], [7.42, 6.98, 9.86], [0.63, 5.95, 1.79], [8.05, 1.64, 7.94], [0.38, 10.73, 8.94], [6.72, 8.96, 4.04], [8.19, 4.7, 9.0], [4.54, 9.64, 1.97], [3.63, 7.79, 7.58], [5.2, 10.77, 5.83], [4.1, 0.72, 3.7], [5.66, 10.21, 8.26], [1.54, 8.8, 3.21], [1.49, 6.99, 6.16], [8.76, 9.59, 9.77], [10.13, 2.75, 9.48], [3.38, 4.62, 6.03], [3.07, 7.33, 0.96], [10.17, 3.36, 1.14], [10.22, 5.42, 4.09], [4.59, 2.36, 8.36], [8.35, 7.17, 3.03], [7.62, 1.9, 10.88], [4.74, 4.7, 1.03], [7.32, 8.79, 1.35], [2.03, 9.63, 6.71], [9.82, 5.99, 10.46], [6.12, 4.93, 7.04], [10.53, 2.12, 6.45], [10.43, 2.17, 3.62]], "Si": [[6.98, 8.01, 2.71], [3.0, 2.14, 8.5], [8.72, 6.22, 9.27], [3.19, 4.57, 4.42], [4.65, 9.68, 0.37], [6.64, 4.1, 5.78], [0.37, 6.65, 0.18], [0.92, 10.33, 3.17], [2.57, 8.12, 6.34], [6.46, 1.12, 0.86]]}}, "density": {"method": "The volume that VASP's r²SCAN+rVV10 gave after the learned potential's quench.", "known_error": "It was 4% from the measured density (root mean square) in 45 oxide glasses and dense films.", "g_per_cm3": 5.78}, "thermal_conductivity": {"method": "Calculated by the harmonic theory of Allen and Feldman, in r²SCAN+rVV10 without spin, by our plane-wave PAW DFT code. That relaxed the cell's atoms again at its volume, to 0.003 eV/Å, and found its force constants by perturbation theory, at 500 eV and Γ. They were interpolated to 4×4×4 wavevectors, with the long-ranged forces of the Born charges. A mode's diffusivity sums its couplings to the others by the heat flux, and we gave that sum's delta function a Gaussian's standard deviation of 1.1 meV, which is four spacings of the lower half of the modes. The modes have Bose–Einstein statistics, and the structure is frozen at every temperature. Anharmonicity, the long free paths of sound waves, any electrons' heat and a film's interfaces are left out.", "known_error": "It usually reads low, and it failed its check on films. For about 55 bulk oxide glasses at room temperature, it gave a median 0.8 of the measured value, and 0.65 to 1.1 for eight in ten. About a quarter of those were measured as diffusivities, which we multiplied by our own heat capacities. For 19 oxide and nitride films the median was 0.8 too, but that range was 0.5 to 1.6, and it predicted the changes between one laboratory's films no better than assuming none. In–Zn and In–Ga–Zn oxides read 0.45 to 0.75, and no oxide of Hf or Zr could be checked. Other temperatures are nearly unchecked, and the cold values can be much lower still, as Si₃N₄'s was at 100 K.", "at_300_k_w_per_m_k": 0.661, "along_x_y_and_z_at_300_k_w_per_m_k": [0.683, 0.642, 0.659], "by_temperature_w_per_m_k": {"100 K": 0.386, "150 K": 0.499, "200 K": 0.574, "250 K": 0.625, "300 K": 0.661, "400 K": 0.706, "500 K": 0.732, "600 K": 0.747}}, "dielectric_response": {"method": "Perturbation theory in r²SCAN+rVV10 by our DFT code, on a shifted 2×2×2 mesh, with the ions' part from the harmonic modes at Γ. One soft mode can dominate that part in a cell.", "known_error": "These weren't themselves checked against measurements. In 356 oxide cells both constants were a median 2% above those of a method in VASP, whose static constant erred by about 25% against measured oxides. That one was 1.6 to 1.8 times too high for five of nine films with much La or Zr, and only 0.4 to 0.6 of the four highest measured constants, those of Nb₂O₅, SrTa₂O₆, LaLuO₃ and a bismuth borate.", "electronic_dielectric_constant": 3.78, "static_dielectric_constant": 12.7, "mean_born_charges_e": {"In": 3.24, "O": -1.99, "Si": 3.27}}, "run_times": ["r²SCAN+rVV10 relaxation, perturbation theory with a field and Allen–Feldman sums in our DFT code (100 atoms): 592 s on 16 vCPUs (AMD EPYC)."]}